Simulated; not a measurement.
{"formula": "ZnGeP2", "space_group": "I-42d", "property": "core-level shift in X-ray photoemission", "of": {"line": "Ge 3d", "reference": "germanium, in space group 227"}, "method": {"name": "r²SCAN without spin–orbit coupling, with a core electron taken out of one atom in a supercell of 64 atoms, and the valence electrons relaxed (ΔSCF). Our own script subtracts the reference crystal's result", "program": "VASP 6.6.1, with our DFT code and pydefect 0.10.1 for a charged supercell's images", "known_error": "In our tests on 31 lines of mostly covalent crystals with a gap and no oxygen or halogen, it missed the measured shifts by 0.3 eV on average, usually too high, and by about 0.9 in diamond, AlN and ZnS, while in ionic oxides most shifts were about 1 eV too high."}, "notes": ["The hole leaves the supercell charged. The screening part includes a correction of +0.18 eV for its periodic images, with the electrons' permittivity of 10.5 to 10.7 that our DFT code gives in r²SCAN.", "Counted from the valence band's top, as the known error's measurements of such crystals are too, a shift tells as much of that top as of the atom's charge. Counted from the Fermi level, as most spectra are, the line would lie higher by up to that top's real distance from the conduction band. The top is r²SCAN's, whose error differs between kinds of state, so a small shift between two crystals with unlike tops may be the functional's.", "The reference is counted from its valence band's top, so the shift is higher than it would be from its Fermi level, by up to its gap. The reference's hole is corrected for its periodic images, and that is subtracted with it.", "A positive shift is a higher binding energy than the reference's. The initial-state part is from the level's depth in the ground state, and the screening part is positive where the hole is screened less well than in the reference. Satellites, vibrations and surfaces are left out.", "The level's depth is from the crystal's own cell, and the screening part from two runs of the supercell with the same settings, with the hole and without. There the hole's atom is a species of its own, and the others may have softer PAW files.", "The reference was calculated at its measured structure.", "The remaining notes are on the crystal's structure and ground state.", "The gap in r²SCAN is typically 20 to 30% too narrow, by our tests."], "caution": "The crystal's structure or ground state is in some doubt; see the notes after the results.", "structure": {"cell": {"a": 5.446, "c": 10.73}, "sites": [["Zn", "4a", 0, 0, 0], ["Ge", "4b", 0, 0, 0.5], ["P", "8d", 0.2542, 0.25, 0.125]], "relaxed_in": "r²SCAN", "starting_structure": "a measured one from the Crystallography Open Database"}, "values": {"binding_energy_from_the_valence_band_top_eV": 29.72, "binding_energy_shift_eV": 0.36, "initial_state_part_eV": 0.19, "screening_part_eV": 0.17, "counted_from": "the valence band's top", "reference_counted_from": "the valence band's top"}, "ground_state": {"method": "r²SCAN", "program": "our DFT code", "energy_above_hull_meV_per_atom": 0, "magnetic_order": "none"}, "notes_on_the_results": {"notes": ["The remaining notes are on the crystal's structure and ground state.", "Learned potentials relaxed some other structures of this formula and put them higher, and DFT didn't calculate them, so one may still be lower."]}, "run_times": {"this_property": ["Our DFT code, r²SCAN DFPT permittivity and Born charges with their ground state (8 atoms, 147 k-points, 147-point k-mesh for the density and further k-points of its own for the field's response): 12 s on 16 vCPUs (AMD EPYC).", "Our DFT code, r²SCAN DFPT permittivity and Born charges with their ground state (2 atoms, 9×9×9 k-mesh, 9×9×9 k-mesh for the density and further k-points of its own for the field's response): 6 s on 4 vCPUs (AMD EPYC).", "pydefect, image-charge correction, 2 runs: 1 to 3 s each on 4 vCPUs.", "Its runs, timed or not, include those on its reference."]}}